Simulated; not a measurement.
{"step": "BH3* + Br* → BH2* + HBr*", "face": "Mo(111)", "about": "Part of a network of reactions for the thermal atomic layer deposition of Mo on itself. The slab was cut from the crystal at rev-vdW-DF2's lattice (a = 3.149 Å), and is 9.7 Å thick, with its lowest 50% of atoms held. In rev-vdW-DF2 its surface energy is 8% above that of the lowest face that was tried, (110). In rev-vdW-DF2's tests of this slab with Cl, CO and an adatom, a finer k-mesh than the energies' moved an energy of adsorption by up to 0.03 eV (1.5%), a wider cell (where the site was the same) by 0.010 eV (0.6%), and more held layers by 0.06 eV (3.7%), where the percentages are of those energies' mean size.", "method": "Plane-wave PAW DFT in our DFT code. rev-vdW-DF2 made the structures and vibrations, from starts that learned potentials proposed, and r²SCAN+rVV10, optB88-vdW and RPBE are single points on those structures. optB88-vdW is close kin to rev-vdW-DF2, so their agreement shows little, and RPBE has no dispersion, so it binds large fragments too weakly. A star marks what is adsorbed. Each fragment is alone in its cell on a clean face, where a film that grows is crowded and rough. Energies are electronic, with no zero-point energy unless they say so. The slab is Mo84, with its lowest 42 atoms held, in a cell of 1.20 nm² by 25 Å, with a dipole correction. Its k-mesh is 2×2 shifted for structures and 3×3 shifted for energies, which are extrapolated from a Gaussian smearing of 0.2 eV. Each energy had a search for lower electronic states. rev-vdW-DF2's also tested for a magnet, and the other methods have spin only where it found one. Wavenumbers are with the slab held still, so by the reduced mass the stretch of a bond to one of its atoms is too low, by up to about half where that atom is much the lighter. Reactants and products are each at their lowest found, and apart, from runs that aren't among those timed here. Atoms count as bonded within 1.22 times the sum of their covalent radii plus 0.1 Å, and hollows of different stacking aren't told apart.", "search": "The learned potential PET-MAD began 36 scans and 80 guesses with the bonds half made, and refined the lowest. DFT tried 1 of the lowest paths, and a lower one may exist. Moves between sites and conformers are taken to be faster than the step. One calculator jumped between all these structures, which is the likely cause of any warning on its trajectory's energy.", "known_errors": ["Against 15 barriers of small molecules on Ru, Rh, Ir and NiAl, derived from measurements (three are those of functionals that match molecular beams, one of them RPBE), the mean absolute error was 0.41 eV (46% of the mean size) in rev-vdW-DF2, 0.50 (55%) in r²SCAN+rVV10, 0.35 (39%) in optB88-vdW and 0.16 (18%) in RPBE. On average rev-vdW-DF2 put the 7 from the gas 0.56 eV (77%) too low, the 5 splittings on the surface 0.29 eV (31%) too low and the 3 recombinations 0.28 eV (22%) too high. In rev-vdW-DF2, 29 differences between them of over 0.2 eV (0.87 on average) were 58% off, and 86% had the right sign. So rev-vdW-DF2 missed our pass mark (0.2 eV and 25%, with differences under 50% off and 85% right in sign). RPBE met it. Trends between faces are barely tested. No measured case had a halogen, a precursor or a large ligand, or was on Mo or a silicide.", "A random 162 steps were searched again on PET-MAD alone, about three times as hard and from another seed. In rev-vdW-DF2 its top was over 0.1 eV lower (about 14% of a typical barrier) in 24, and that much higher in 11. Only 10 of the lower ones were converged saddles that lead to the products, and those were at most 0.5 eV lower.", "As a test of the program alone, VASP made r²SCAN+rVV10 single points on the same structures for 1099 steps of smaller fragments without spin. Its barriers differed from our DFT code's by a mean 0.004 eV (0.6% of their mean size), and by at most 0.03."], "outcome": "On the lowest proposed path DFT couldn't converge this step's saddle, so the barrier is only an estimate, which may be too high or too low. The top is no stationary point: DFT relaxed it with its reacting coordinates held where PET-MAD's path was highest, and with springs on any other bond within the adsorbate that was about to part. ", "reaction_energy_eV": {"rev-vdW-DF2": 2.25, "r²SCAN+rVV10": 2.47, "optB88-vdW": 2.28, "RPBE": 2.09, "range": "0.38 eV, 17% of their mean size (0.22 eV without RPBE)", "signs": "agree"}, "in_rev-vdW-DF2": {"apart": {"BH3*": "B to 4 Mo; H to 1 Mo (×3)", "Br*": "Br to 3 Mo", "BH2*": "B to 4 Mo; H to 1 Mo (×2)", "HBr*": "Br to 1 Mo"}, "at_the_top": {"bonds_to_the_slab_Å": {"B1–Mo(s)": [2.29, 2.33, 2.35, 2.35], "H2–Mo(s)": [1.96], "H3–Mo(s)": [1.96], "H4–Mo(s)": [1.97], "Br5–Mo(s)": [2.71, 2.72]}, "own_bonds_Å": {"B1–H3": 1.28, "B1–H4": 1.28, "H2–Br5": 1.54}, "bader_charge_e": -1.1, "bader_charges_e": {"B1": 0.34, "H2": -0.07, "H3": -0.55, "H4": -0.55, "Br5": -0.27}, "work_function_eV": {"clean": 4.27, "with_it": 4.21}, "d_band_centre_of_the_bonded_atoms_when_clean_eV": -0.16, "largest_move_of_a_slab_atom_Å": 0.14, "wavenumbers_cm-1": "569i 26 76 98 219 425 453 473 486 598 988 1354 1454 1934 1958", "structure_Å": "B1 0.00 0.00 0.69; H2 2.51 -0.83 1.82; H3 0.26 0.95 1.52; H4 -0.10 -0.98 1.50; Br5 2.45 -2.36 1.91; Mo(s) 0.79 -0.19 -1.51; Mo(s) -1.84 0.32 -0.73; Mo(s) -0.93 -2.04 0.07; Mo(s) -0.10 2.20 0.06; Mo(s) 3.37 -0.60 0.07; Mo(s) 1.62 -2.65 -0.66"}}, "run_times": ["a search for a fragment's poses with the learned potential PET-MAD (88 atoms): 84 s on 16 vCPUs (AMD EPYC).", "a search for a step's saddles with the learned potential PET-MAD (89 atoms): 682 s on 16 vCPUs (AMD EPYC).", "rev-vdW-DF2 search for a saddle and its ends in our DFT code, with the learned potential PET-MAD choosing the steps (89 atoms): 1,442 s on 16 vCPUs (Intel Xeon).", "rev-vdW-DF2 relaxation of a slab in our DFT code (84 atoms): 71 s on 16 vCPUs (Intel Xeon).", "rev-vdW-DF2 single point on a slab in our DFT code, with a search for lower electronic states, 3 runs (84 to 89 atoms): 55 to 929 s each on 16 vCPUs (AMD EPYC, Intel Xeon).", "r²SCAN+rVV10 single point on a slab in our DFT code, with a search for lower electronic states, 2 runs (84 to 89 atoms): 183 to 468 s each on 16 vCPUs (AMD EPYC, Intel Xeon).", "optB88-vdW single point on a slab in our DFT code, with a search for lower electronic states, 2 runs (84 to 89 atoms): 81 to 207 s each on 16 vCPUs (Intel Xeon).", "RPBE single point on a slab in our DFT code, with a search for lower electronic states, 2 runs (84 to 89 atoms): 126 to 168 s each on 16 vCPUs (AMD EPYC, Intel Xeon).", "rev-vdW-DF2 force constants of an adsorbate by finite differences in our DFT code (89 atoms): 1,198 s on 16 vCPUs (Intel Xeon)."]}